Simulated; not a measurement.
{"formula": "Zr4Ta3", "space_group": "I4/mmm", "property": "optical response and colour of a metal", "method": {"name": "r²SCAN", "program": "dft", "known_error": "In our tests on 21 metals, its reflectance near 633 nm missed the measured one by 4 percentage points in the median, but by 19 to 28 in copper, TiN and AuAl₂, and in an earlier test by 38 in VN."}, "notes": ["The spectrum is that of independent particles, without local fields or spin–orbit coupling. The free electrons' damping isn't calculated, but taken as 0.1 eV. The transitions between bands are smeared by 0.1 eV, and their lifetimes, which would smooth peaks and dips, are left out.", "A reflectance is a flat surface's at normal incidence, and the colour is that of its mirror reflection in daylight. They and ε are means over polarisations. The film is free-standing and has that mean ε, and the sunlight is AM1.5G. The sphere is far smaller than the wavelength, and a value for a range is a mean over photon energy.", "The lowest plasmon is taken as the first energy at which ε₁ rises through zero with an ε₂ under 2, or under 5 if that zero is sharp. The strongest peak of energy loss can lie far higher. Over 8 eV ε₁ often grazes zero, so the plasmon can be many eV wide, and another zero could have counted. Its energy hasn't been tested against measurement."], "structure": {"cell": {"a": 3.406, "c": 25.158}, "sites": [["Zr", "4e", 0, 0, 0.1494], ["Zr", "4e", 0, 0, 0.4328], ["Ta", "2a", 0, 0, 0], ["Ta", "4e", 0, 0, 0.2783]], "relaxed_in": "r²SCAN", "starting_structure": "a calculated one from the Alexandria database"}, "values": {"unscreened_plasma_energy_of_free_electrons_eV": 5.1, "least_unscreened_plasma_energy_over_polarisations_eV": 3.4, "polarisation_of_plasmon_and_onset": "across c", "lowest_plasmon_eV": 18.54, "interband_onset_eV": null, "reflectance_percent": {"450 nm": 44, "550 nm": 51, "633 nm": 60, "650 nm": 63}, "permittivity_at_633_nm": {"ε1": -7.1, "ε2": 12}, "interband_ε2": {"0.5 eV": 115, "0.75 eV": 66, "1 eV": 41, "1.25 eV": 30, "1.5 eV": 20, "2 eV": 12, "3 eV": 13, "5 eV": 16}, "plasmonic_quality_−ε1/ε2_at_633_nm": 0.57, "colour_CIELAB": {"L*": 77, "a*": 6, "b*": 8, "C*": 10}, "sunlight_absorbed_by_an_opaque_piece_percent": 34, "daylight_through_a_10_nm_film_percent": 35, "width_of_hyperbolic_range_eV": 0.0, "absorption_of_a_small_sphere_in_water_um2_per_um3": {"400 to 700 nm": 19, "700 to 1350 nm": 3.7}, "mean_interband_ε2_from_800_to_2500_nm": 50}, "ground_state": {"method": "r²SCAN", "program": "dft", "energy_above_hull_meV_per_atom": 141, "magnetic_order": "none"}, "notes_on_the_results": {"notes": ["The free electrons' plasma energy is 5.10 eV (5.8 across c and 3.4 along c). The plasmon is given for light polarised across c, where the crystal conducts best. That polarisation's ε₁ first rises through zero at 2.57 eV, but with an ε₂ of 12 that is too damped to count as a plasmon. The lowest zero that is sharp, or has little loss, is the plasmon at 18.54 eV.", "Up to 8 eV, the mean ε₂ of the transitions between bands has a local peak of 16 at 4.9 eV. For light polarised across c, the ε₂ of the transitions between bands is already over 1 at 0.3 eV, the lowest energy that is looked at, so no onset is given. A clear window, in which it stays under 1 just above the plasmon, is looked for only where the plasmon lies under 5 eV.", "The absorption of a small sphere of it in water has no strong, clear peak between 0.5 and 5 eV. The sphere's plasmon needs ε₁ near −3.5 and a small ε₂.", "From 2.40 eV to 2.56 eV, ε₁ is negative for one polarisation and positive for another, and that is the widest of several such stretches. But to count as hyperbolic it has to be larger in size than ε₂ in both, and no such range is 0.05 eV wide. Within that stretch it comes nearest at 2.45 eV, where ε is −0.91 + 12i across c and 0.84 + 11i along c."]}, "run_times": {"this_property": ["r²SCAN single point with independent-particle optics (7 atoms, 400 k-points, 100-point k-mesh for the optics, 126 bands, k·p interpolation between the k-points): 2.0 min on 4 vCPUs (Intel Xeon)."]}}